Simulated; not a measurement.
{"formula": "C14H14Cl2N2OZn", "space_group": "P-1", "property": "effective masses", "method": {"name": "r²SCAN+rVV10 without spin–orbit coupling or phonons, as the bare bands' conductivity masses, averaged over each edge's carriers at 300 K", "program": "The DFT code and BoltzTraP2 26.3.1", "known_error": "We have no test on crystals of molecules or on bands as narrow as its electrons', whose masses depend strongly on the functional, and whose real carriers often hop as small polarons."}, "notes": ["A carrier's mass is the harmonic mean over directions.", "The distance to the next band is the least at one k-point, among the states within 0.1 eV of the edge.", "A density-of-states mass gives the effective density of states at 300 K, and can lie under the conductivity mass where a band isn't parabolic.", "Values are capped at 50 mₑ. A heavier mass is only rough, and the interpolation's noise can make it far too light.", "Coordinates of k are in the reciprocal axes of the conventional cell.", "The remaining notes are on the crystal's structure and ground state.", "In a crystal of molecules, the gap in r²SCAN+rVV10 was typically 35 to 45% narrower than by G₀W₀ in our tests."], "values": {"electron_mass_mₑ": 12, "electron_masses_by_direction_mₑ": {"at 12° from a": 7.9, "at 20° from [01−1]": 10, "at 10° from [011]": 44}, "electron_density_of_states_mass_mₑ": 7.4, "effective_density_of_conduction_states_at_300_K_per_cm3": 5.1e+20, "conduction_bottom_at": "Γ", "distance_to_the_next_conduction_band_eV": 0.04, "hole_mass_mₑ": 2.7, "hole_masses_by_direction_mₑ": {"at 29° from a": 1.7, "at 2° from [11−1]": 2.0, "at 11° from [011]": "over 50"}, "hole_density_of_states_mass_mₑ": 3.7, "effective_density_of_valence_states_at_300_K_per_cm3": 1.8e+20, "valence_top_at": "zone-boundary point k = (0, 0.5, −0.5)", "distance_to_the_next_valence_band_eV": 0.49}, "structure": {"cell": {"a": 7.546, "b": 9.045, "c": 10.503, "alpha": 94.26, "beta": 92.38, "gamma": 95.7}, "sites": [["N", "2i", 0.2306, 0.4102, 0.1889], ["N", "2i", 0.2549, 0.5665, 0.9825], ["H", "2i", 0.0394, 0.2495, 0.492], ["H", "2i", 0.0881, 0.4277, 0.5752], ["H", "2i", 0.1404, 1.0157, 0.5788], ["H", "2i", 0.1531, 0.9998, 0.8141], ["H", "2i", 0.1583, 0.8342, 0.9912], ["H", "2i", 0.236, 0.1263, 0.3776], ["H", "2i", 0.2632, 0.3118, 0.5496], ["H", "2i", 0.2362, 0.8812, 0.4765], ["H", "2i", 0.3302, 0.3755, 0.8819], ["H", "2i", 0.3728, 0.0184, 0.5745], ["H", "2i", 0.3288, 0.0002, 0.1796], ["H", "2i", 0.3555, 0.1431, 0.9814], ["H", "2i", 0.3437, 0.662, 0.5637], ["H", "2i", 0.3527, 0.4975, 0.7381], ["Zn", "2i", 0.2207, 0.632, 0.1729], ["C", "2i", 0.1387, 0.3455, 0.5098], ["C", "2i", 0.1989, 0.8904, 0.7984], ["C", "2i", 0.2022, 0.798, 0.8978], ["C", "2i", 0.2153, 0.3355, 0.2929], ["C", "2i", 0.2485, 0.9442, 0.5699], ["C", "2i", 0.2499, 0.8435, 0.6767], ["C", "2i", 0.2485, 0.1855, 0.2923], ["C", "2i", 0.257, 0.6553, 0.8781], ["C", "2i", 0.2791, 0.3408, 0.0796], ["C", "2i", 0.2909, 0.4297, 0.9704], ["C", "2i", 0.2997, 0.1153, 0.1803], ["C", "2i", 0.3152, 0.1931, 0.0711], ["C", "2i", 0.3044, 0.7004, 0.658], ["C", "2i", 0.3086, 0.6071, 0.7565], ["O", "2i", 0.1681, 0.4175, 0.3938], ["Cl", "2i", 0.0083, 0.2447, 0.7823], ["Cl", "2i", 0.4708, 0.7554, 0.264]], "relaxed_in": "r²SCAN+rVV10", "starting_structure": "a measured one from the Crystallography Open Database"}, "ground_state": {"method": "r²SCAN+rVV10", "program": "dft", "energy_above_hull_meV_per_atom": 194, "magnetic_order": "none"}, "notes_on_the_results": {"notes": ["Holes, whose edge lies at the zone-boundary point k = (0, 0.5, −0.5): 1.67 mₑ at 29° from a, 2.02 at 2° from [11−1] and 100 at 11° from [011], with a harmonic mean of 2.72. Their density-of-states mass, with all bands and valleys, is 3.72 mₑ. At the edge's own wavevector, the next band lies 0.68 eV lower. Among the states within 0.1 eV of the edge, that vertical distance falls to about 0.49 eV.", "The remaining notes are on the crystal's structure and ground state.", "Its volume ends 7% smaller than in the measured structure from which it began. The calculation leaves out thermal and zero-point expansion."]}, "run_times": {"this_property": ["r²SCAN+rVV10 single point with band energies, 5 runs (68 atoms, 12 k-points): from 27 s (bands at 37 k-points) to 2.1 min (bands at 320 k-points) on 16 vCPUs (Intel Xeon), summing to 6.0 min.", "BoltzTraP2, band interpolation and Boltzmann transport (68 atoms, 4 bands, 498 irreducible k-points): 5 s on 4 vCPUs (AMD EPYC).", "Together these used 96 vCPU-minutes."]}}